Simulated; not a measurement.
{"formula": "Ti2Al4C5", "space_group": "R-3m", "property": "electric field gradients and quadrupole couplings", "method": {"name": "r²SCAN", "program": "dft", "known_error": "In our tests on 74 crystals, 83 quadrupole couplings of various elements lay typically 10% from the measured ones, and within 25% four times in five, though small ones can be far off."}, "notes": ["The gradients are for atoms at rest. Vzz is the tensor's principal value of largest size. A coupling is the size of eQVzz/h, for the isotope's tabulated quadrupole moment Q (Stone, IAEA, INDC(NDS)-0833, 2021). A site's number counts its element's sites in the structure's order."], "caution": "Some of these results are doubtful; see the notes after them.", "structure": {"cell": {"a": 3.244, "c": 39.567}, "sites": [["Ti", "6c", 0, 0, 0.364], ["Al", "6c", 0, 0, 0.0856], ["Al", "6c", 0, 0, 0.1902], ["C", "3a", 0, 0, 0], ["C", "6c", 0, 0, 0.1345], ["C", "6c", 0, 0, 0.2706]], "relaxed_in": "r²SCAN", "starting_structure": "a calculated one from the Alexandria database"}, "values": {"sites": {"Ti": {"Vzz_1e21_V_per_m2": 0.03}, "Al1": {"Vzz_1e21_V_per_m2": -2.93, "asymmetry": 0.0, "Vzz_axis": "along c (towards a neighbouring C)", "isotope": "27Al", "quadrupole_coupling_size_MHz": 10.4, "highest_NQR_line_MHz": 3.12}, "Al2": {"Vzz_1e21_V_per_m2": 5.84, "asymmetry": 0.0, "Vzz_axis": "along c", "isotope": "27Al", "quadrupole_coupling_size_MHz": 20.7, "highest_NQR_line_MHz": 6.21}, "C1": {"Vzz_1e21_V_per_m2": 0.16, "asymmetry": 0.0}, "C2": {"Vzz_1e21_V_per_m2": 1.72, "asymmetry": 0.0}, "C3": {"Vzz_1e21_V_per_m2": -0.19, "asymmetry": 0.0}}}, "ground_state": {"method": "r²SCAN", "program": "dft", "energy_above_hull_meV_per_atom": 74, "magnetic_order": "none"}, "notes_on_the_results": {"notes": ["By Löwdin's projections, Al1's p orbital along the axis of Vzz holds 0.59 electrons, and the two across it 0.51 each on average; Al2's p orbital along the axis of Vzz holds 0.44 electrons, and the two across it 0.53 each on average. These counts move charge from anions to cations, so they compare only between sites with like neighbours, and to about 0.03 electron. In our tests an imbalance of under 0.2 electron followed the gradient poorly.", "At Ti, C1, C2 and C3, a coarser mesh of k-points may change the gradient by up to a quarter, or by 0.04 × 10²¹ V/m² where it is small.", "At Ti the asymmetry comes out as 0.00, and 49Ti's coupling and highest NQR line as 0.173 and 0.037 MHz. Only Vzz is given as a value, and it shows only that the gradient is near zero, since in a metal so small a one may be mostly the k-mesh's noise."]}, "run_times": {"this_property": ["r²SCAN single point with electric field gradients (11 atoms, 1,600 k-points): 6 s on 16 vCPUs (AMD EPYC).", "r²SCAN single point with electric field gradients (11 atoms, 675 k-points): 7 s on 4 vCPUs (AMD EPYC).", "r²SCAN single point (11 atoms, 675 k-points): 13 s on 4 vCPUs (AMD EPYC).", "Together these used 2.9 vCPU-minutes."]}}